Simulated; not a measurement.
{"formula": "VRuP", "space_group": "P-62m", "property": "electric field gradients and quadrupole couplings", "method": {"name": "r²SCAN", "program": "dft", "known_error": "In our tests on 74 crystals, none a known magnet or with a U, 83 quadrupole couplings lay typically 10% from the measured ones, but small ones can be far off, and in four salts with nearly degenerate d orbitals Fe's Mössbauer splittings were mostly 1.6 to 3 times too large."}, "notes": ["The gradients are for atoms at rest. Vzz is the tensor's principal value of largest size. A coupling is the size of eQVzz/h, for the isotope's tabulated quadrupole moment Q (Stone, IAEA, INDC(NDS)-0833, 2021). A site's number counts its element's sites in the structure's order.", "The remaining notes are on the crystal's structure and ground state.", "A non-collinear magnetic order, of which none was calculated, may be lower.", "r²SCAN can give a metal moments that are too large, or that the real one lacks, and can choose the wrong order.", "r²SCAN's large moments on V made several metals' volumes over 5% too large in our tests."], "caution": "Some of these results are doubtful; see the notes after them.", "values": {"sites": {"V": {"Vzz_1e21_V_per_m2": 6.02, "asymmetry": 0.32, "Vzz_axis": "at right angles to c", "isotope": "51V", "quadrupole_coupling_size_MHz": 7.57, "highest_NQR_line_MHz": 1.61}, "Ru": {"Vzz_1e21_V_per_m2": -2.56, "asymmetry": 0.75, "isotope": "101Ru", "quadrupole_coupling_size_MHz": 28.5, "highest_NQR_line_MHz": 7.86}, "P1": {"Vzz_1e21_V_per_m2": -1.99, "asymmetry": 0.31}, "P2": {"Vzz_1e21_V_per_m2": 2.43, "asymmetry": 0.03}}}, "structure": {"cell": {"a": 6.118, "c": 3.672}, "sites": [["V", "3f", 0.4102, 0, 0], ["Ru", "3g", 0.7455, 0, 0.5], ["P", "1a", 0, 0, 0], ["P", "2d", "1/3", "2/3", 0.5]], "relaxed_in": "r²SCAN", "starting_structure": "a calculated one from the Open Quantum Materials Database"}, "ground_state": {"method": "r²SCAN", "program": "dft", "energy_above_hull_meV_per_atom": 27, "magnetic_order": "antiferromagnetic"}, "notes_on_the_results": {"notes": ["By Löwdin's projections, V's d orbitals hold 3.93 electrons, and dxy + dx²−y² − (dxz + dyz)/2 − dz² is +0.24, with z along the axis of Vzz. These counts move charge from anions to cations, so they compare only between sites with like neighbours, and to about 0.03 electron. A positive imbalance makes Vzz more positive, but uneven p orbitals, which aren't counted, often outweigh it.", "At Ru, P1 and P2, a coarser mesh of k-points may change the gradient by up to a quarter, or by 0.04 × 10²¹ V/m² where it is small.", "The gradients are those of the magnetic state, whose order, uneven filling of the orbitals or slight distortion can give a site a gradient or an asymmetry that the structure's symmetry forbids. Where it makes a site's atoms differ, the largest is given. Vzz runs from −2.56 to −2.25 at Ru. An NQR line leaves out the hyperfine field of that order, which would split it.", "The remaining notes are on the crystal's structure and ground state.", "The crystal lies 27 meV per atom above another structure of this formula, one built by analogy with a form of TaRuP, in space group Pnma.", "In its magnetic order, a distortion strains the crystal by up to 0.4% and shifts atoms by up to 0.02 Å, which is averaged out in the structure that is given."]}, "run_times": {"this_property": ["r²SCAN single point with electric field gradients, 2 runs (18 atoms, spin-polarised): 2.0 min (360 k-points) and 3.4 min (810 k-points) on 16 vCPUs (AMD EPYC).", "r²SCAN single point (18 atoms, 360 k-points, spin-polarised): 2.0 min on 16 vCPUs (AMD EPYC).", "Together these used 2.0 vCPU-hours."]}}